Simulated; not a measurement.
{"formula": "V4GeC2", "space_group": "Cmcm", "property": "optical response and colour of a metal", "method": {"name": "r²SCAN", "program": "dft", "known_error": "In our tests on 21 metals, its reflectance near 633 nm missed the measured one by 4 percentage points in the median, but by 19 to 28 in copper, TiN and AuAl₂, and in an earlier test by 38 in VN."}, "notes": ["The spectrum is that of independent particles, without local fields or spin–orbit coupling. The free electrons' damping isn't calculated, but taken as 0.1 eV. The transitions between bands are smeared by 0.1 eV, and their lifetimes, which would smooth peaks and dips, are left out.", "A reflectance is a flat surface's at normal incidence, and the colour is that of its mirror reflection in daylight. They and ε are means over polarisations. The film is free-standing and has that mean ε, and the sunlight is AM1.5G. The sphere is far smaller than the wavelength, and a value for a range is a mean over photon energy.", "The lowest plasmon is taken as the first energy at which ε₁ rises through zero with an ε₂ under 2, or under 5 if that zero is sharp. The strongest peak of energy loss can lie far higher. Over 8 eV ε₁ often grazes zero, so the plasmon can be many eV wide, and another zero could have counted. Its energy hasn't been tested against measurement."], "values": {"unscreened_plasma_energy_of_free_electrons_eV": 2.78, "least_unscreened_plasma_energy_over_polarisations_eV": 2.52, "polarisation_of_plasmon_and_onset": "along a", "lowest_plasmon_eV": 22.34, "interband_onset_eV": null, "reflectance_percent": {"450 nm": 46, "550 nm": 51, "633 nm": 55, "650 nm": 57}, "permittivity_at_633_nm": {"ε1": -1.5, "ε2": 20}, "interband_ε2": {"0.5 eV": 96, "0.75 eV": 43, "1 eV": 36, "1.25 eV": 37, "1.5 eV": 34, "2 eV": 20, "3 eV": 15, "5 eV": 11}, "plasmonic_quality_−ε1/ε2_at_633_nm": 0.07, "colour_CIELAB": {"L*": 77, "a*": 1, "b*": 5, "C*": 6}, "sunlight_absorbed_by_an_opaque_piece_percent": 43, "daylight_through_a_10_nm_film_percent": 24, "width_of_hyperbolic_range_eV": 0.0, "absorption_of_a_small_sphere_in_water_um2_per_um3": {"400 to 700 nm": 14, "700 to 1350 nm": 4.3}, "mean_interband_ε2_from_800_to_2500_nm": 44}, "structure": {"cell": {"a": 3.063, "b": 9.874, "c": 10.325}, "sites": [["V", "4a", 0, 0, 0], ["V", "4c", 0, 0.4131, 0.25], ["V", "8f", 0, 0.2595, 0.6059], ["Ge", "4c", 0, 0.1069, 0.25], ["C", "8f", 0, 0.3648, 0.0601]], "relaxed_in": "r²SCAN", "starting_structure": "a calculated one from the Alexandria database"}, "ground_state": {"method": "r²SCAN", "program": "dft", "energy_above_hull_meV_per_atom": 35, "magnetic_order": "none"}, "notes_on_the_results": {"notes": ["The free electrons' plasma energy is 2.78 eV (3.1 along a, 2.5 along b and 2.6 along c). The plasmon is given for light polarised along a, where the crystal conducts best. That polarisation's ε₁ first rises through zero at 1.09 eV, but with an ε₂ of 32 that is too damped to count as a plasmon. The lowest zero that is sharp, or has little loss, is the plasmon at 22.34 eV.", "For light polarised along a, the ε₂ of the transitions between bands is already over 1 at 0.3 eV, the lowest energy that is looked at, so no onset is given. A clear window, in which it stays under 1 just above the plasmon, is looked for only where the plasmon lies under 5 eV.", "At 633 nm, by axis, ε is 0.41 + 19i along a, −0.94 + 21i along b and −4.0 + 22i along c. Depending on the polarisation, it reflects 52% along a, 55% along b and 59% along c, a contrast of 7 points.", "The absorption of a small sphere of it in water has no strong, clear peak between 0.5 and 5 eV, but rises to 39 μm² per μm³ by 5 eV. The sphere's plasmon needs ε₁ near −3.5 and a small ε₂.", "From 1.94 eV to 2.70 eV, ε₁ is negative for one polarisation and positive for another, and that is the widest of several such stretches. But to count as hyperbolic it has to be larger in size than ε₂ in both, and no such range is 0.05 eV wide. Within that stretch it comes nearest at 2.52 eV, where ε is 2.1 + 14i along a, 3.2 + 17i along b and −1.3 + 17i along c."]}, "run_times": {"this_property": ["r²SCAN single point with independent-particle optics (14 atoms, 450 k-points, 225-point k-mesh for the optics, 168 bands, k·p interpolation between the k-points): 2.4 min on 4 vCPUs (AMD EPYC)."]}}